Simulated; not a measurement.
{"formula": "La3CuGeSe7", "space_group": "P6_3", "property": "band gap under pressure", "method": {"name": "r²SCAN+rVV10, from cells of slightly less and more volume with the shape and atoms relaxed, at 0 K", "program": "dft", "known_error": "In our tests of r²SCAN on nine mostly stiff crystals without moments, the gap's dE/d ln V was on average 1.0 eV from the measured one and its dE/dP 7 meV per GPa, though a soft crystal's error per GPa can be many times that."}, "notes": ["The remaining notes are on the crystal's structure and ground state.", "r²SCAN+rVV10 puts Cu's and Ag's filled d levels too high, so such a compound's gap is typically 0.6 to 1.1 eV too narrow, and can close."], "caution": "Some of these results are doubtful; see the notes after them.", "structure": {"cell": {"a": 10.718, "c": 6.154}, "sites": [["La", "6c", 0.1306, 0.3562, 0], ["Cu", "2a", 0, 0, 0.0274], ["Ge", "2b", "1/3", "2/3", 0.4147], ["Se", "2b", "1/3", "2/3", 0.7924], ["Se", "6c", 0.0926, 0.2524, 0.5165], ["Se", "6c", 0.1006, 0.5797, 0.2644]], "relaxed_in": "r²SCAN+rVV10", "starting_structure": "a measured one from the Crystallography Open Database"}, "values": {"gap_slope_with_pressure_meV_per_GPa": -14.7, "gap_slope_with_log_volume_eV": 0.85, "least_direct_gap_slope_with_log_volume_eV": 0.78, "hydrostatic_bulk_modulus_GPa": 58.1}, "ground_state": {"method": "r²SCAN+rVV10", "program": "dft", "energy_above_hull_meV_per_atom": 0, "band_gap_eV": 1.53, "magnetic_order": "none"}, "notes_on_the_results": {"notes": ["With 2% less and more volume (steps of 0.02 in ln V), and the shape and atoms relaxed, the pressure changes by +1.21 and −1.11 GPa, which is a bulk modulus of 58.1 GPa. Each 1% of volume changes a by 0.32% and c by 0.36%.", "The r²SCAN+rVV10 gap changes by −18 meV when squeezed and by +16 meV when stretched, so dE/d ln V is 0.85 eV and dE/dP is −14.7 meV per GPa.", "The least direct gap changes by −16 meV when squeezed and by +15 meV when stretched, so its dE/d ln V is 0.78 eV and its dE/dP is −13.5 meV per GPa.", "A slope of under 1 eV in the volume is within the method's error, so even its sign is unsure."]}, "run_times": {"this_property": ["r²SCAN+rVV10 relaxation in a fixed cell, 7 runs (24 atoms, 96 k-points): from 32 s (1 step) to 81 s (4 steps) on 16 vCPUs (AMD EPYC), summing to 6.5 min.", "r²SCAN+rVV10 single point with band energies, 3 runs (24 atoms, 36 k-points, bands at 36 k-points): 41 to 51 s each on 16 vCPUs (AMD EPYC), summing to 2.2 min.", "Together these used 2.3 vCPU-hours."]}}